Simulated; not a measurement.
{"formula": "Fe2Co2Ni2GaAl", "space_group": "P-4m2", "property": "Bader charges", "method": {"name": "r²SCAN, with Bader's analysis of the density", "program": "our DFT code", "known_error": "In our tests on over 100 crystals, our DFT code's and VASP's mean charges of an element differed by 0.01 e in the median, and by about 0.3 e at most, in perchlorates, where our DFT code's match a calculation with all the electrons."}, "notes": ["A Bader charge is not an oxidation state: in a salt it's usually smaller, and in an alloy it also counts how the atoms share the space.", "Our own script averages the atoms' charges, and gives any maximum of the density on a bond between two like atoms of a non-metal or metalloid to those atoms.", "Electrons between the atoms, as in an electride, count as an atom's unless the density has a maximum there.", "The remaining notes are on the crystal's structure and ground state.", "r²SCAN puts the magnetic metals Cr, Fe and Co too low in energy beside many of their compounds, so one that has been made can seem unstable, most of all where that element is among its competing phases.", "r²SCAN can give a metal moments that are too large, or that the real one lacks, and can choose the wrong order."], "values": {"mean_charges_e": {"Fe": 0.36, "Co": -0.58, "Ni": -0.79, "Ga": 0.19, "Al": 1.83}, "mean_basin_volumes_Å3": {"Fe": 10.9, "Co": 13.4, "Ni": 13.6, "Ga": 12.0, "Al": 5.9}}, "structure": {"cell": {"a": 4.044, "c": 5.737}, "sites": [["Fe", "1a", 0, 0, 0], ["Fe", "1c", 0.5, 0.5, 0.5], ["Co", "2g", 0, 0.5, 0.2503], ["Ni", "2g", 0, 0.5, 0.7493], ["Ga", "1b", 0.5, 0.5, 0], ["Al", "1d", 0, 0, 0.5]], "relaxed_in": "r²SCAN", "starting_structure": "a calculated one from the Open Quantum Materials Database"}, "ground_state": {"method": "r²SCAN", "program": "our DFT code", "energy_above_hull_meV_per_atom": 61, "magnetic_order": "ferromagnetic"}, "run_times": {"this_property": ["Our DFT code, r²SCAN single point with Bader charges (8 atoms, 864 k-points, spin-polarised): 2.3 min on 4 vCPUs (AMD EPYC)."]}}